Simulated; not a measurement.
{"formula": "InGaN2", "space_group": "I-42d", "property": "infrared spectrum", "method": {"name": "r²SCAN, from the harmonic vibrations at Γ and the Born charges", "program": "dft", "known_error": "In our tests of r²SCAN on 200 measured infrared and Raman lines of 41 crystals, half of the frequencies were within 1.6% and nine in ten within 7%, soft ones worst, but no intensity was compared with a measurement."}, "notes": ["By symmetry, the optical modes are A1 + 3B1, seen in Raman spectra alone; 3B2 + 6E, seen in both Raman and infrared spectra; and 2A2, seen in neither.", "Only a few kinds of bond are examined in naming a mode's motion, so it may also stretch others.", "The lines are at their harmonic, transverse frequencies. Stability away from Γ wasn't calculated. Intensities are areas, averaged over directions and for a mole of the formula as it's written. A relative one has the largest as 100, and is null where symmetry forbids the line. Brackets give the direction of the field that is absorbed. Only the main shares of the kinetic energy are given."], "values": {"infrared_active_lines": 9, "strongest_line_cm-1": 498, "its_intensity_km_per_mol": 2258, "total_intensity_km_per_mol": 3884, "highest_polar_longitudinal_frequency_cm-1": 670, "lines": [{"frequency_cm-1": 142, "symmetry": "E (⊥ c)", "relative_intensity": 0, "raman_active": true, "kinetic_energy": "In 84%"}, {"frequency_cm-1": 158, "symmetry": "B1", "relative_intensity": null, "raman_active": true, "kinetic_energy": "In 78%, Ga 19%"}, {"frequency_cm-1": 166, "symmetry": "B2 (∥ c)", "relative_intensity": 0, "raman_active": true, "kinetic_energy": "Ga 54%, In 41%"}, {"frequency_cm-1": 206, "symmetry": "E (⊥ c)", "relative_intensity": 0, "raman_active": true, "kinetic_energy": "Ga 68%, In 27%"}, {"frequency_cm-1": 257, "symmetry": "E (⊥ c)", "relative_intensity": 0, "raman_active": true, "kinetic_energy": "Ga 73%, In 26%"}, {"frequency_cm-1": 295, "symmetry": "B1", "relative_intensity": null, "raman_active": true, "kinetic_energy": "Ga 79%, In 20%"}, {"frequency_cm-1": 486, "symmetry": "B2 (∥ c)", "relative_intensity": 53, "raman_active": true, "kinetic_energy": "N 86%"}, {"frequency_cm-1": 498, "symmetry": "E (⊥ c)", "relative_intensity": 100, "raman_active": true, "kinetic_energy": "N 87%"}, {"frequency_cm-1": 532, "symmetry": "E (⊥ c)", "relative_intensity": 11, "raman_active": true, "kinetic_energy": "N 93%"}, {"frequency_cm-1": 572, "symmetry": "A2", "relative_intensity": null, "raman_active": false, "kinetic_energy": "N 100%"}, {"frequency_cm-1": 586, "symmetry": "A1", "relative_intensity": null, "raman_active": true, "kinetic_energy": "N 100%"}, {"frequency_cm-1": 600, "symmetry": "E (⊥ c)", "relative_intensity": 3, "raman_active": true, "kinetic_energy": "N 95%", "motion": "stretches Ga–N"}, {"frequency_cm-1": 613, "symmetry": "B1", "relative_intensity": null, "raman_active": true, "kinetic_energy": "N 97%", "motion": "stretches Ga–N"}, {"frequency_cm-1": 627, "symmetry": "B2 (∥ c)", "relative_intensity": 4, "raman_active": true, "kinetic_energy": "N 95%", "motion": "stretches Ga–N"}, {"frequency_cm-1": 649, "symmetry": "A2", "relative_intensity": null, "raman_active": false, "kinetic_energy": "N 100%", "motion": "stretches Ga–N"}]}, "structure": {"cell": {"a": 4.771, "c": 9.364}, "sites": [["In", "4a", 0, 0, 0], ["Ga", "4b", 0, 0, 0.5], ["N", "8d", 0.2863, 0.25, 0.125]], "relaxed_in": "r²SCAN", "starting_structure": "a calculated one from the Alexandria database"}, "ground_state": {"method": "r²SCAN", "program": "dft", "energy_above_hull_meV_per_atom": 33, "magnetic_order": "none"}, "notes_on_the_results": {"notes": ["The Born charges, as means over directions and each element's atoms, are 2.91 for In, 2.74 for Ga and −2.83 for N.", "The remaining notes are on the crystal's structure and ground state.", "At its size, the gap in r²SCAN is typically 20 to 40% too narrow, by our tests, and can be under half the real one."]}, "run_times": {"this_property": ["r²SCAN DFPT Γ-point phonons, permittivity and Born charges with their ground state (8 atoms, 400 k-points, further k-points of its own for the field's response): 30 s on 16 vCPUs (AMD EPYC)."]}}